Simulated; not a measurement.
{"film": "amorphous TiSi₂O₆", "guest": "Ag", "charge": "+1", "method": "Plane-wave PAW DFT in our DFT code, at Γ, in fixed periodic cells with one added atom of the guest. Many starts were proposed by a learned potential, and r²SCAN found every structure here, with a cutoff of 330 eV, coarse grids and a held total spin. Energies are single points at those structures, with a free spin and the program's search for lower electronic states, in r²SCAN, r²SCAN+rVV10 and PBEsol at 570 eV, and in HSE06 and DD-PBE0 at 510 eV. (The cutoffs are smooth, and the program's warnings quote their upper ends, 10% higher.) Another method may prefer another site, spin or path than r²SCAN's. DD-PBE0 is PBE0 with 1/ε∞ of exact exchange, here 0.37. A full shell with a wide gap was tested for a magnetic state only in r²SCAN. There is no spin–orbit coupling, and no thermal or zero-point term. A cell's highest filled and lowest empty Kohn–Sham levels are given where they lie at the guest, shifted for its images, which can put them outside the gap.", "cells": "The film is modelled by 5 periodic cells, with no surface, which were chosen from 8 for a low energy and a wide gap. They were quenched from the melt, with springs to keep hot anions from pairing: 3 by the learned potential NEP89, under 1 GPa, at a median of about 10 K/ps and 2 by the learned potential PET-MAD-S 1.6 at a median of about 300 K/ps. The learned potential PET-MAD-S 1.6 then annealed each briefly and kept whichever of 210 or more local disturbances lowered it, and r²SCAN+rVV10 relaxed it to zero stress. This record uses 2 of them.", "check_against_measurements": "This film and charge haven't been checked. In the method's main check, which it missed, singly charged ions' barriers in SiO₂ and As₂Se₃ were about a quarter too low. Six looser comparisons were from 56% too low to 31% too high, and four disputed or doubtful measurements were missed by factors of 2 to 9.", "known_errors": "Cells' barriers scatter by a median 21% of their mean. A missed chain leaves a barrier too high, and a missed site too low. Searched twice as hard from another seed, 11 barriers under 2.8 eV moved by a mean of 7% (37% at worst). Higher ones are usually too high: 11 moved by a mean of 12% (39% at worst), mostly downwards. The RPA, at r²SCAN's structures, differed from 113 full shells' barriers by a mean of 4%, and VASP's r²SCAN from 14 barriers by 1%. In cells four times as large, 9 barriers at charge +1 moved by a mean of 1.4%, and 3 other saddles weren't found again. Real films have rarer and deeper traps, and other defects, than a few small cells do.", "film_alone": {"atoms_in_a_cell": {"O": 72, "Si": 24, "Ti": 12}, "density_g_per_cm3": 2.47, "r²SCAN_permittivity_at_Γ_as_a_median_of_three_cells": {"static": 5.7, "optical": 2.7}, "gap_at_Γ_eV": {"r²SCAN": 3.78, "r²SCAN+rVV10": 3.78, "PBEsol": 3.38, "HSE06": 5.08, "DD-PBE0": 7.1}}, "definitions": "A cell's barrier is the highest top on the lowest chain of hops found that takes the guest from its lowest site to a site at least 10 Å away, and counts from the lowest site. The search, in r²SCAN, pulled the guest from the low sites in many directions, ran elastic bands between some of them, converged the saddles that mattered, and relaxed to both sides of each. The other methods were run only at the first site and r²SCAN's one or two highest tops, so they can miss their own highest. It's that atom's own barrier, with no field and no other defect. The charge is the whole cell's, and the barrier has no correction for its images. The film's strain energy is that of its atoms as they stand, with the guest taken away, over the untouched film. Its lasting change compares the last site with the first, each emptied and relaxed. Two of the film's atoms count as bonded up to 0.33 Å over their covalent radii's sum, unless both are Si, Ge, B or P and they share two or more N, O or C neighbours. A bond is listed as broken or made only if their distance also changes by over 0.5 Å, and a metal's contacts with metals, Si or Ge aren't listed.", "this_charge's_mean_energy_over_the_stablest_at_mid-gap_eV": {"r²SCAN": 0.0, "HSE06": 0.0}, "mean_barrier_eV": {"r²SCAN": 0.58, "r²SCAN+rVV10": 0.62, "PBEsol": 0.5, "HSE06": 0.47, "DD-PBE0": 0.5}, "methods_spread_percent_of_r²SCAN's": 26, "methods_agree_on_the_cells'_order": true, "rates": {"about": "log₁₀ of the rate a second of such a move, from each method's mean barrier, with an assumed prefactor of 10¹³ a second, no field, and the film and the charge unchanged. An error of 0.2 eV is 1.5 powers of ten at 400 °C.", "100 °C": {"r²SCAN": 5.2, "r²SCAN+rVV10": 4.6, "PBEsol": 6.2, "HSE06": 6.7, "DD-PBE0": 6.2, "r²SCAN's_slowest_and_fastest_cells": [4.2, 6.2]}, "400 °C": {"r²SCAN": 8.7, "r²SCAN+rVV10": 8.4, "PBEsol": 9.3, "HSE06": 9.5, "DD-PBE0": 9.3, "r²SCAN's_slowest_and_fastest_cells": [8.1, 9.2]}}, "by_cell": {"cell 1": {"search": "204 pulls and 15 bands met 41 sites and 17 converged saddles, in 4,958 force calls, of which the last 3,690 gained little or nothing.", "barrier_eV": {"r²SCAN": 0.65, "r²SCAN+rVV10": 0.71, "PBEsol": 0.63, "HSE06": 0.48, "DD-PBE0": 0.49, "RPA on r²SCAN's orbitals, at Γ only, with a screening cutoff of 400 eV": 0.65}, "r²SCAN": {"lowest_site": {"film's_bonds_changed": {"made": {"Ti–O": 1}}, "neighbours_Å": "O 2.43, O 2.43, O 2.52, O 2.62", "guest's_Bader_charge_e": 0.74, "cell's_moment_μB": 0, "highest_filled_level": {"over_the_film's_valence_edge_eV": -0.48, "share_on_the_guest": 0.56}, "film's_strain_energy_eV": 0.32, "atoms_within_3.6_Å_of_the_guest_xyz": "O -2.21 0.64 -0.78; O 1.42 0.51 1.91; O 0.92 -1.40 -1.88; O 0.22 -1.68 2.00; O 1.22 1.21 -2.18; O -1.99 -2.14 0.37; O 0.51 2.90 -0.28; Si 1.75 2.36 -1.17; O -2.30 1.47 1.70; Ti -0.58 -3.03 1.07; O 2.83 1.69 -0.14; Si -3.23 0.93 0.49; Si -2.31 0.70 -2.41; Si 2.79 1.36 1.44; Si 1.13 -0.89 3.12; O -1.66 -0.65 -3.06; Si 0.53 -2.98 -1.86; Ti 1.25 -0.26 -3.32; O 0.41 -3.52 -0.35"}, "highest_top": {"distance_from_the_lowest_site_Å": 5.6, "film's_bonds_changed_since_then": "none", "neighbours_Å": "O 2.16, O 2.19, O 2.64", "guest's_Bader_charge_e": 0.73, "cell's_moment_μB": 0, "highest_filled_level": {"over_the_film's_valence_edge_eV": -0.46, "share_on_the_guest": 0.66}, "film's_strain_energy_eV": 0.49, "atoms_within_3.6_Å_of_the_guest_xyz": "O -1.50 -1.02 1.18; O 1.84 0.91 -0.75; O 2.13 -1.56 0.02; O -2.68 0.11 -0.87; Si -2.85 -0.18 0.71; Si 2.98 -0.23 -0.39; Si 1.42 2.22 -1.67; O 0.50 3.15 -0.74; O 0.58 1.64 -2.92; Si -1.35 -2.51 1.90"}, "hops": [{"top_eV": 0.33, "neighbours_at_the_top_Å": "O 2.20, O 2.36, O 2.48", "next_site_eV": 0.13, "neighbours_there_Å": "O 2.27, O 2.38, O 2.54, O 2.70", "guest_moves_Å": 3.5, "film's_largest_move_Å": 0.2, "lesser_sites_passed": 1}, {"top_eV": 0.65, "neighbours_at_the_top_Å": "O 2.16, O 2.19, O 2.64", "next_site_eV": 0.07, "neighbours_there_Å": "O 2.35, O 2.50, O 2.50, O 2.55", "guest_moves_Å": 5.2, "film's_largest_move_Å": 0.2, "lesser_sites_passed": 1}, {"top_eV": 0.64, "neighbours_at_the_top_Å": "O 2.39, O 2.49, O 2.58", "next_site_eV": 0.49, "neighbours_there_Å": "O 2.21, O 2.23", "guest_moves_Å": 5.5, "film's_largest_move_Å": 0.2}, {"top_eV": 0.64, "neighbours_at_the_top_Å": "O 2.25, O 2.41, O 2.67", "next_site_eV": 0.58, "neighbours_there_Å": "O 2.32, O 2.46, O 2.48", "guest_moves_Å": 1.9, "film's_largest_move_Å": 0.2}], "film's_bonds_changed_at_the_end": "none", "lasting_change_in_the_film_eV": 0.0}}, "cell 2": {"search": "231 pulls and 8 bands met 29 sites and 12 converged saddles, in 4,958 force calls, of which the last 3,709 gained little or nothing.", "barrier_eV": {"r²SCAN": 0.5, "r²SCAN+rVV10": 0.54, "PBEsol": 0.36, "HSE06": 0.47, "DD-PBE0": 0.52}, "r²SCAN": {"lowest_site": {"film's_bonds_changed": "none", "neighbours_Å": "O 2.42, O 2.43, O 2.61, O 2.63", "guest's_Bader_charge_e": 0.76, "cell's_moment_μB": 0, "highest_filled_level": {"over_the_film's_valence_edge_eV": -0.36, "share_on_the_guest": 0.65}, "film's_strain_energy_eV": 0.34, "atoms_within_3.6_Å_of_the_guest_xyz": "O -1.97 0.84 1.13; O 0.03 -2.22 -0.99; O 0.66 2.29 -1.06; O 2.18 -0.92 1.14; O -0.73 -2.39 1.43; O 0.26 2.57 1.51; O -0.43 -0.70 -3.07; Si -0.57 -3.27 0.11; Si 1.16 3.11 0.28; Si 0.26 -2.09 -2.59; O 0.37 -1.00 3.18; Ti -1.29 2.11 2.32; Si 1.94 -0.85 2.77; O -3.12 0.34 -1.66; Ti -3.41 1.04 -0.03"}, "highest_top": {"distance_from_the_lowest_site_Å": 8.4, "film's_bonds_changed_since_then": "none", "neighbours_Å": "O 2.16, O 2.58, O 2.59, O 2.60, Si 2.77", "guest's_Bader_charge_e": 0.76, "cell's_moment_μB": 0, "highest_filled_level": {"over_the_film's_valence_edge_eV": -0.34, "share_on_the_guest": 0.44}, "film's_strain_energy_eV": 0.43, "atoms_within_3.6_Å_of_the_guest_xyz": "O -1.76 0.04 1.24; O 1.17 2.20 -0.63; O 0.78 0.23 -2.46; O -1.14 -1.33 -1.92; Si 1.88 1.15 -1.68; O 2.73 0.03 -0.88; Si -0.09 -0.96 -3.12; Ti -1.78 0.51 2.99"}, "hops": [{"top_eV": 0.21, "neighbours_at_the_top_Å": "O 2.24, O 2.43, O 2.47", "next_site_eV": 0.13, "neighbours_there_Å": "O 2.24, O 2.46, O 2.46", "guest_moves_Å": 3.9, "film's_largest_move_Å": 0.2, "lesser_sites_passed": 1}, {"top_eV": 0.42, "neighbours_at_the_top_Å": "O 2.28, O 2.33, O 2.50", "next_site_eV": 0.11, "neighbours_there_Å": "O 2.36, O 2.39, O 2.51, O 2.52", "guest_moves_Å": 4.5, "film's_largest_move_Å": 0.2}, {"top_eV": 0.21, "neighbours_at_the_top_Å": "O 2.33, O 2.50, O 2.61, O 2.61", "next_site_eV": 0.07, "neighbours_there_Å": "O 2.38, O 2.56", "guest_moves_Å": 2.8, "film's_largest_move_Å": 0.4}, {"top_eV": 0.5, "neighbours_at_the_top_Å": "O 2.16, O 2.58, O 2.59, O 2.60, Si 2.77", "next_site_eV": 0.3, "neighbours_there_Å": "O 2.29, O 2.40", "guest_moves_Å": 5.8, "film's_largest_move_Å": 0.3, "lesser_sites_passed": 2}], "film's_bonds_changed_at_the_end": {"made": {"Ti–O": 1}}, "lasting_change_in_the_film_eV": 0.0}}}, "run_times": ["further relaxations at one charge, in r²SCAN at the searches' cutoff, in our DFT code, 2 runs (109 atoms): 55 to 57 s each on one H100.", "a stretch of the search for hops, in r²SCAN at the searches' cutoff, in our DFT code, 2 runs (109 atoms): 606 to 608 s each on one H100.", "single points in r²SCAN, with the search for lower states, in our DFT code, 7 runs (108 to 109 atoms): 160 to 440 s each on 8 vCPUs (AMD EPYC 9755).", "single points in r²SCAN, then r²SCAN+rVV10, then PBEsol, with the search for lower states, in our DFT code, 6 runs (109 atoms): 124 to 188 s each on 8 vCPUs (AMD EPYC 9755).", "single points in HSE06, then DD-PBE0, with the search for lower states, in our DFT code, 6 runs (109 atoms): 16 to 29 s each on one H100.", "relaxations of the film with the guest taken out, in r²SCAN at the searches' cutoff, in our DFT code, 2 runs (108 atoms): 154 to 266 s each on 4 vCPUs (AMD EPYC 9755).", "single point with r²SCAN, then the RPA, in our DFT code, 3 runs (109 atoms): 48 to 51 s each on one H100."]}